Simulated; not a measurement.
{"formula": "Zn2GeSe4", "space_group": "I-4", "property": "orbital make-up of the electronic states", "method": {"name": "r²SCAN, with Löwdin's projections of the states", "program": "our DFT code", "known_error": "In our tests on 61 crystals, our DFT code and VASP agreed within 0.05 eV on a centre and 1 point on a share nine times in ten, but another choice of orbitals often changes a share by 10 to 60% of itself, and typically moves a centre by 0.1 eV, or by 0.3 for an early metal's d and 0.7 for a metal's p."}, "notes": ["Our DFT code projects the states on free atoms' orbitals, made orthogonal by Löwdin's method, and our own script averages over energy, so counts and shares are approximate.", "A shell's centre is the mean energy of the middle 80% of its filled states, over all its element's atoms, and its marks are the means around their 10% and 90% points. Its count includes its share of the bonds, so a formally empty shell has one too.", "In our tests against measurement (in arXiv:1505.05245 and arXiv:2007.11150), r²SCAN put the d states of Zn and Cd 1.6 to 3.2 eV too high.", "Energies are from the valence-band top, and states are counted down to −17 eV. A shell may have gaps between its marks, so its centre is a mean and needn't be a level. Weight in a distant band can pull a mark far out, and the centre too.", "The shares of the highest filled and the lowest empty state are means over any states that are degenerate with them. Those within 0.3 eV can differ, since a flatter band nearby can outweigh that state.", "The rest of the states lies in shells that aren't named, such as most elements' outer s, or in no orbital, as between the atoms. At the lowest empty state it is so large that the named shells are a poor description. Most metals' empty p shells aren't projected on, so their neighbours' counts and shares take in part of that weight.", "These states are calculated without spin–orbit coupling, which would split Se 4p.", "The remaining notes are on the crystal's structure and ground state.", "The gap in r²SCAN is typically 20 to 30% too narrow, by our tests."], "caution": "The crystal's structure or ground state is in some doubt; see the notes after the results.", "structure": {"cell": {"a": 5.485, "c": 11.12}, "sites": [["Zn", "2a", 0, 0, 0], ["Zn", "2c", 0, 0.5, 0.25], ["Ge", "2b", 0, 0, 0.5], ["Se", "8g", 0.2257, 0.2586, 0.631]], "relaxed_in": "r²SCAN", "starting_structure": "a calculated one from the Alexandria database"}, "values": {"filled_shells": {"Zn 3d": {"electrons_per_atom": 10.0, "centre_eV": -6.47, "lower_mark_eV": -6.6, "upper_mark_eV": -6.1}, "Ge 4s": {"electrons_per_atom": 1.3, "centre_eV": -9.63, "lower_mark_eV": -14.0, "upper_mark_eV": -6.6}, "Ge 4p": {"electrons_per_atom": 2.2, "centre_eV": null, "lower_mark_eV": null, "upper_mark_eV": -2.3}, "Se 4p": {"electrons_per_atom": 4.7, "centre_eV": -2.43, "lower_mark_eV": -5.6, "upper_mark_eV": -0.6}}, "shares_within_0.3_eV_of_the_valence_band_top_percent": {"Se 4p": 93, "Zn 3d": 3, "Ge 4p": 1, "the rest": 3}, "shares_within_0.3_eV_of_the_conduction_band_bottom_percent": {"Se 4p": 48, "Ge 4s": 26, "Ge 4p": 1, "Zn 3d": 1, "the rest": 25}, "shares_of_the_highest_filled_state_percent": {"Se 4p": 94, "Zn 3d": 3, "the rest": 2}, "shares_of_the_lowest_empty_state_percent": {"Se 4p": 37, "Ge 4s": 23, "the rest": 40}}, "ground_state": {"method": "r²SCAN", "program": "our DFT code", "energy_above_hull_meV_per_atom": 16, "magnetic_order": "none"}, "notes_on_the_results": {"notes": ["Part of Ge 4p lies far down, among the s bands, which pull its lower mark down to −12.9 eV, and can pull its centre too, which comes out at −5.60 eV, so neither is given as a value.", "The remaining notes are on the crystal's structure and ground state.", "Another structure of this formula, one from the Materials Project in space group I-42m, lies 6 meV per atom below the crystal."]}, "run_times": {"this_property": ["Our DFT code, r²SCAN single point with density of states (7 atoms, 5×5×5 k-mesh, 11×11×11 k-mesh for the density of states): 20 s on 16 vCPUs (AMD EPYC)."]}}